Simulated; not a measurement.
{"case": "In in place of Ga at the interface of NiAl(001) on GaAs(001)", "method": "The results below are calculated by density functional theory, and not measured. Each follows the name of its functional. The learned potential PET-MAD relaxed 54 starting structures. From its lowest, r²SCAN in our DFT code (PAW, 500 eV, Gaussian smearing of 0.1 eV) relaxed 4 to 0.02 eV/Å on a shifted 3×3 k-mesh, and gave the listed sites' values on 5×5. The slab has a dipole correction. Its two ends are held, at the distance that PET-MAD's relaxation or else the clean cell gave, unless r²SCAN's stress across it was over 0.3 GPa and so reset that. HSE06, also in our DFT code, ran on the whole cell at r²SCAN's structures. Its value is its difference from r²SCAN on 2×2, added to r²SCAN's. Taking that on 2×2 with another shift instead moves the energies and shifts that are given by up to 0.01 eV. For 3 of HSE06's sites our DFT code warned that a state with a gap or unpaired electrons might lie lower, which wasn't pursued. Band edges are the bulk crystal's in the same functional, placed in the cell by the potential at its atoms. For the lower density, only each region's lowest site, and any undistorted rival of a distorted one, were relaxed again by r²SCAN in a wider cell, with spin where they had it and values on 3×3. The meshes leave a change of under about 0.03 eV between the densities unresolved. A site has spin only where a moment is given. Nothing has spin–orbit coupling.", "check_against_measurements": "Too few measurements were found to check this method on compounds: r²SCAN missed 5 measured shifts of the barrier, all but one by hydrogen at an unknown density, by 0.06 eV (root mean square), against 0.14 eV for guessing no change. At contacts on Si and Ge the same method failed its checks of both segregation energies and shifts. No measurement tested a segregation or partition energy at a contact on a compound, which site is lowest, the barriers themselves, or any value in HSE06 or at the lower density.", "numerical_checks": "In 24 cases at contacts, r²SCAN single points in VASP came within 0.08 eV of our DFT code's for one segregation energy each and any shift, and a finer k-mesh moved those by up to 0.04 eV. A longer search found no lower site for that energy but for a form of Se in Si that only a dense sheet can take. A slab thinner by a fifth moved four dopants' energies at one contact by up to 0.07 eV from the semiconductor's interior and 0.13 eV from the metal's.", "limits": "This is one ordered interface at 0 K, with one dopant atom in each cell. It has no steps, dislocations, vacancies, clusters or second phases, which can dominate a real sample, and nothing tests whether so much of the dopant would dissolve.", "interface": "Calculated figures here are r²SCAN's, unless another method is named. NiAl (CsCl type, space group Pm-3m, with a = 2.86 Å before straining) is laid with its (001) face on GaAs(001), and its [1 0 0] direction along the semiconductor's [1 0 0]. The semiconductor has r²SCAN's own lattice, and the contact is strained to fit it, by −1.0% both along that direction and across it. This orientation was picked because it fits a small cell, and needn't be the one in which a real film grows. The GaAs ends in a plane of 4 As. The next plane has 8 Al, and the one over it 8 Ni. The bonds from the semiconductor to the contact, up to 1.2 times the sum of the covalent radii, are 8 As–Al of 2.51 Å. The slab has 29 Å of the semiconductor under 15 Å of the contact. The contact's far face is held on the strained crystal's sites, and is bare. The clean slab is calculated without spin, though r²SCAN would give that face moments of up to 0.1 μB an atom. Hydrogen closes 6 of the 8 bonds of the semiconductor's far face, and lone pairs fill the rest. The learned potential PET-MAD searched over where each crystal ends and how the two lie, and r²SCAN relaxed 3 of its lowest structures. The lowest of those was taken, with chemical potentials in the middle of their range. Short anneals with that potential then found no lower arrangement of the same atoms, and in r²SCAN another is only 0.10 eV higher. The search may have missed a lower structure, and kept only abrupt ones, so any mixing or further reaction of the two crystals is left out. The structure wasn't compared with a measured one.", "definitions": "The segregation energy is that of the cell with In on the lowest site found at the interface, less that with it on the lowest found in one side's interior, both in place of Ga. It is negative where the dopant prefers the interface, which reaches from about 5.5 Å under the boundary to 3.2 Å over it. The boundary is the height at which GaAs, below, meets NiAl. The energies in sites count from that lowest site at the interface. Every cell is neutral and has one dopant, so in an interior too the dopants form a sheet. Its carriers can pass to the other side, 1 to 2 nm away, so that reference isn't a bulk crystal's at a set Fermi level. The shift is the doped cell's barrier for electrons less the clean cell's, from the electrostatic potential at the deep atoms of each side, so that it includes any band bending in the first 1 to 2 nm. The barrier for holes changes by as much the other way. A barrier lies between the Fermi level and a band edge of bulk GaAs, and is negative where the Fermi level is in that band. It wasn't tried in place of As, Al or Ni or as an interstitial, where it may lie lower.", "warnings": ["HSE06 had a coarse k-mesh here, on which other contacts' shifts were up to about 0.1 eV off."], "dopant_density_in_1e14_per_cm2": 1.56, "segregation_energy_eV": {"from the interior of GaAs": {"r2SCAN": -0.09, "HSE06": -0.08}}, "electron_barrier_shift_eV": {"r2SCAN": -0.01, "HSE06": -0.01}, "lowest_site_at_the_interface": {"relaxed_in": "r2SCAN", "place": "the second atomic layer of GaAs", "sort": "in place of Ga", "height_over_the_boundary_A": -2.5, "neighbours": "4 As at 2.59 to 2.61 Å", "replaces_atom": 74}, "barriers_eV": {"r2SCAN": {"clean": {"for electrons": 0.47, "for holes": 0.49}, "doped": {"for electrons": 0.46, "for holes": 0.5}}, "HSE06": {"clean": {"for electrons": 0.73, "for holes": 0.62}, "doped": {"for electrons": 0.72, "for holes": 0.63}}}, "at_a_lower_density_in_r2SCAN": {"dopant_density_in_1e14_per_cm2": 0.78, "segregation_energy_eV": {"from the interior of GaAs": -0.09}, "electron_barrier_shift_eV": 0.0, "neighbours_at_the_interface": "4 As at 2.60 to 2.62 Å"}, "sites": [{"relaxed_in": "r2SCAN", "place": "the interior of GaAs", "sort": "in place of Ga", "height_over_the_boundary_A": -13.8, "neighbours": "4 As at 2.59 Å", "replaces_atom": 39, "counts_as_the_interface": false, "energy_eV": {"r2SCAN": 0.09, "HSE06": 0.08}}, {"relaxed_in": "r2SCAN", "place": "the sixth atomic layer of GaAs", "sort": "in place of Ga", "height_over_the_boundary_A": -8.2, "neighbours": "4 As at 2.59 Å", "replaces_atom": 43, "counts_as_the_interface": false, "energy_eV": {"r2SCAN": 0.09}}, {"relaxed_in": "r2SCAN", "place": "the fourth atomic layer of GaAs", "sort": "in place of Ga", "height_over_the_boundary_A": -5.3, "neighbours": "4 As at 2.59 Å", "replaces_atom": 72, "counts_as_the_interface": true, "energy_eV": {"r2SCAN": 0.08, "HSE06": 0.07}, "electron_barrier_shift_eV": {"r2SCAN": 0.0, "HSE06": 0.0}}, {"relaxed_in": "r2SCAN", "place": "the second atomic layer of GaAs", "sort": "in place of Ga", "height_over_the_boundary_A": -2.5, "neighbours": "4 As at 2.59 to 2.61 Å", "replaces_atom": 74, "counts_as_the_interface": true, "energy_eV": {"r2SCAN": 0.0, "HSE06": 0.0}, "electron_barrier_shift_eV": {"r2SCAN": -0.01, "HSE06": -0.01}}], "change_in_an_electrons_potential_energy": {"about": "In r²SCAN, with the dopant on that lowest site: the median over the other atoms in slices of 4 Å, against the deep atoms of GaAs.", "height_over_the_boundary_A": [-29, -26, -22, -18, -14, -10, -6, -3, 2, 6, 10, 14], "eV": [0.0, 0.0, 0.0, 0.0, 0.0, 0.0, 0.0, 0.01, 0.0, 0.01, 0.01, 0.01]}, "structures": {"about": "Cartesian positions in Å, both relaxed in r²SCAN. The doped one has the lowest site at the interface, and began from PET-MAD's relaxed structure. Atoms count from 1.", "cell": [[8.0141, 0.0, 0.0], [0.0, 8.0141, 0.0], [0.0, 0.0, 59.029]], "boundary_z": 36.98, "held_atoms": [1, 2, 8, 9, 15, 16, 22, 23, 29, 30, 31, 32, 33, 34, 128, 129, 135, 136, 142, 143, 149, 150, 156, 157, 163, 164, 170, 171, 177, 178], "clean": ["As 4.009 6.067 7.325", "Ga 6.186 2.020 8.930", "As 6.012 4.019 10.344", "Ga 0.002 7.994 11.763", "As 0.002 2.004 13.165", "Ga 2.015 6.012 14.598", "As 2.006 0.002 16.016", "As 4.009 1.868 7.710", "Ga 5.839 6.027 8.931", "As 6.013 0.012 10.344", "Ga 0.002 4.027 11.763", "As 0.002 6.011 13.195", "Ga 1.997 2.005 14.598", "As 2.006 4.009 16.016", "As 0.002 5.877 7.713", "Ga 1.832 2.020 8.930", "As 2.006 4.019 10.344", "Ga 4.009 0.020 11.764", "As 4.009 2.004 13.196", "Ga 6.004 6.012 14.598", "As 6.013 0.002 16.016", "As 0.002 2.060 7.324", "Ga 2.179 6.028 8.931", "As 2.005 0.013 10.344", "Ga 4.009 3.987 11.762", "As 4.009 6.010 13.165", "Ga 6.022 2.005 14.598", "As 6.013 4.009 16.016", "H 4.008 4.558 7.197", "H 4.010 0.504 7.068", "H 4.008 2.654 6.430", "H 0.002 6.663 6.432", "H 0.001 4.512 7.073", "H 0.002 0.553 7.190", "Ga 4.010 4.007 17.434", "As 4.010 6.013 18.850", "Ga 6.014 2.006 20.271", "As 6.013 4.009 21.689", "Ga 0.003 0.002 23.107", "As 0.003 2.006 24.525", "Ga 2.007 6.013 25.944", "As 2.007 0.002 27.362", "Ga 4.010 4.010 28.781", "Ga 4.010 0.004 17.434", "As 4.010 2.006 18.854", "Ga 6.012 6.013 20.271", "As 6.013 0.002 21.689", "Ga 0.003 4.010 23.107", "As 0.003 6.013 24.526", "Ga 2.006 2.006 25.944", "As 2.007 4.010 27.362", "Ga 4.010 0.003 28.781", "Ga 0.003 4.011 17.434", "As 0.003 6.013 18.854", "Ga 2.005 2.006 20.271", "As 2.006 4.009 21.689", "Ga 4.010 0.003 23.107", "As 4.010 2.006 24.526", "Ga 6.013 6.013 25.944", "As 6.014 0.002 27.362", "Ga 0.003 4.010 28.781", "Ga 0.003 -0.001 17.434", "As 0.003 2.005 18.850", "Ga 2.007 6.013 20.271", "As 2.006 0.002 21.689", "Ga 4.010 4.009 23.107", "As 4.010 6.013 24.525", "Ga 6.014 2.006 25.944", "As 6.014 4.010 27.362", "Ga 0.003 0.002 28.781", "As 4.010 6.013 30.199", "Ga 6.014 2.006 31.619", "As 6.014 4.010 33.037", "Ga 0.004 0.003 34.463", "As 0.003 2.006 35.909", "As 4.010 2.006 30.199", "Ga 6.014 6.013 31.619", "As 6.014 0.003 33.037", "Ga 0.004 4.010 34.463", "As 0.003 6.013 35.909", "As 0.003 6.013 30.199", "Ga 2.007 2.006 31.618", "As 2.007 4.010 33.037", "Ga 4.011 0.003 34.463", "As 4.011 2.006 35.908", "As 0.003 2.006 30.199", "Ga 2.007 6.013 31.619", "As 2.007 0.003 33.037", "Ga 4.011 4.010 34.463", "As 4.011 6.013 35.909", "Al 7.005 6.987 37.986", "Ni 5.018 7.039 39.406", "Al 7.022 7.010 40.881", "Ni 5.014 7.014 42.309", "Al 5.028 5.044 37.986", "Ni 3.008 4.992 39.406", "Al 5.011 5.021 40.880", "Ni 3.012 5.017 42.309", "Al 7.005 2.980 37.986", "Ni 5.018 3.032 39.406", "Al 7.022 3.003 40.881", "Ni 5.014 3.007 42.309", "Al 5.028 1.037 37.986", "Ni 3.008 0.985 39.406", "Al 5.011 1.014 40.880", "Ni 3.012 1.010 42.309", "Al 2.998 6.987 37.986", "Ni 1.011 7.039 39.406", "Al 3.015 7.010 40.881", "Ni 1.007 7.014 42.309", "Al 1.021 5.044 37.986", "Ni 7.015 4.992 39.406", "Al 1.004 5.021 40.880", "Ni 7.019 5.017 42.309", "Al 2.998 2.980 37.986", "Ni 1.011 3.032 39.406", "Al 3.015 3.003 40.881", "Ni 1.007 3.007 42.309", "Al 1.021 1.037 37.986", "Ni 7.015 0.985 39.406", "Al 1.004 1.014 40.880", "Ni 7.019 1.010 42.309", "Al 7.018 7.020 43.776", "Ni 5.014 7.016 45.250", "Al 7.018 7.018 46.696", "Ni 5.014 7.017 48.143", "Al 7.019 7.016 49.605", "Ni 5.015 7.017 51.077", "Al 7.018 7.017 52.529", "Al 5.015 5.011 43.776", "Ni 3.012 5.015 45.250", "Al 5.015 5.013 46.696", "Ni 3.012 5.014 48.143", "Al 5.014 5.015 49.605", "Ni 3.011 5.014 51.077", "Al 5.015 5.014 52.529", "Al 7.018 3.013 43.776", "Ni 5.014 3.009 45.250", "Al 7.018 3.011 46.696", "Ni 5.014 3.010 48.143", "Al 7.019 3.009 49.605", "Ni 5.015 3.010 51.077", "Al 7.018 3.010 52.529", "Al 5.015 1.004 43.776", "Ni 3.012 1.008 45.250", "Al 5.015 1.006 46.696", "Ni 3.012 1.007 48.143", "Al 5.014 1.008 49.605", "Ni 3.011 1.007 51.077", "Al 5.015 1.007 52.529", "Al 3.011 7.020 43.776", "Ni 1.007 7.016 45.250", "Al 3.011 7.018 46.696", "Ni 1.007 7.017 48.143", "Al 3.012 7.016 49.605", "Ni 1.008 7.017 51.077", "Al 3.011 7.017 52.529", "Al 1.008 5.011 43.776", "Ni 7.019 5.015 45.250", "Al 1.008 5.013 46.696", "Ni 7.019 5.014 48.143", "Al 1.007 5.015 49.605", "Ni 7.018 5.014 51.077", "Al 1.008 5.014 52.529", "Al 3.011 3.013 43.776", "Ni 1.007 3.009 45.250", "Al 3.011 3.011 46.696", "Ni 1.007 3.010 48.143", "Al 3.012 3.009 49.605", "Ni 1.008 3.010 51.077", "Al 3.011 3.010 52.529", "Al 1.008 1.004 43.776", "Ni 7.019 1.008 45.250", "Al 1.008 1.006 46.696", "Ni 7.019 1.007 48.143", "Al 1.007 1.008 49.605", "Ni 7.018 1.007 51.077", "Al 1.008 1.007 52.529"], "doped": ["As 4.009 6.067 7.220", "Ga 6.186 2.020 8.826", "As 6.012 4.019 10.240", "Ga 0.001 7.993 11.658", "As 0.001 2.003 13.061", "Ga 2.013 6.012 14.494", "As 2.004 0.001 15.913", "As 4.009 1.868 7.606", "Ga 5.839 6.027 8.827", "As 6.012 0.012 10.240", "Ga 0.002 4.026 11.659", "As 0.001 6.010 13.092", "Ga 1.996 2.004 14.494", "As 2.004 4.008 15.912", "As 0.002 5.877 7.608", "Ga 1.832 2.020 8.826", "As 2.006 4.019 10.239", "Ga 4.008 0.020 11.660", "As 4.008 2.003 13.092", "Ga 6.003 6.011 14.494", "As 6.012 0.001 15.913", "As 0.002 2.060 7.220", "Ga 2.179 6.028 8.826", "As 2.005 0.012 10.240", "Ga 4.008 3.986 11.658", "As 4.008 6.010 13.061", "Ga 6.021 2.004 14.494", "As 6.012 4.008 15.912", "H 4.008 4.558 7.093", "H 4.010 0.504 6.964", "H 4.008 2.654 6.326", "H 0.002 6.663 6.328", "H 0.001 4.512 6.968", "H 0.002 0.553 7.086", "Ga 4.008 4.005 17.329", "As 4.008 6.010 18.746", "Ga 6.011 2.005 20.167", "As 6.010 4.008 21.587", "Ga 0.000 0.000 22.997", "As 0.000 2.000 24.417", "Ga 1.999 6.016 25.840", "As 2.000 0.002 27.267", "Ga 4.009 4.008 28.641", "Ga 4.008 0.003 17.331", "As 4.008 2.005 18.750", "Ga 6.009 6.011 20.167", "As 6.009 0.001 21.584", "Ga 0.000 4.008 23.004", "As 0.000 6.015 24.418", "Ga 1.999 2.001 25.840", "As 1.994 4.008 27.250", "Ga 4.007 0.001 28.683", "Ga 0.001 4.010 17.331", "As 0.001 6.011 18.752", "Ga 2.004 2.005 20.167", "As 2.005 4.008 21.588", "Ga 4.007 0.001 23.005", "As 4.008 2.003 24.427", "Ga 6.015 6.015 25.840", "As 6.014 0.001 27.267", "Ga 0.001 4.009 28.688", "Ga 0.001 -0.002 17.332", "As 0.000 2.005 18.748", "Ga 2.006 6.010 20.167", "As 2.006 0.001 21.584", "Ga 4.007 4.008 23.009", "As 4.007 6.013 24.426", "Ga 6.016 2.000 25.840", "As 6.023 4.008 27.250", "Ga 0.000 0.001 28.695", "As 4.007 5.989 30.073", "Ga 5.990 2.030 31.515", "As 6.003 4.013 32.973", "In 0.005 -0.008 34.403", "As -0.025 2.097 35.947", "As 4.007 2.027 30.074", "Ga 5.990 5.993 31.514", "As 5.917 0.006 32.886", "Ga 0.000 4.003 34.398", "As 0.009 5.907 35.950", "As 0.000 6.008 30.116", "Ga 2.022 2.024 31.514", "As 2.012 4.004 32.973", "Ga 4.011 -0.001 34.413", "As 3.993 1.998 35.876", "As -0.001 2.008 30.116", "Ga 2.023 5.986 31.515", "As 2.104 -0.003 32.884", "Ga 4.008 4.007 34.425", "As 4.015 6.016 35.876", "Al 7.012 6.983 37.988", "Ni 5.018 7.043 39.393", "Al 7.022 7.016 40.882", "Ni 5.012 7.016 42.311", "Al 5.027 5.048 37.976", "Ni 3.016 4.991 39.404", "Al 5.010 5.024 40.881", "Ni 3.013 5.019 42.308", "Al 7.000 3.003 38.015", "Ni 5.011 3.033 39.403", "Al 7.020 3.000 40.885", "Ni 5.013 3.005 42.308", "Al 5.030 1.043 37.967", "Ni 3.009 0.982 39.396", "Al 5.011 1.012 40.877", "Ni 3.014 1.008 42.310", "Al 2.997 6.983 37.969", "Ni 1.014 7.039 39.396", "Al 3.016 7.012 40.876", "Ni 1.009 7.015 42.313", "Al 1.030 5.022 38.013", "Ni 7.011 5.000 39.431", "Al 1.007 5.024 40.884", "Ni 7.018 5.018 42.306", "Al 3.001 2.977 37.979", "Ni 1.016 3.024 39.429", "Al 3.017 3.000 40.882", "Ni 1.009 3.006 42.306", "Al 1.016 1.043 37.984", "Ni 7.011 0.986 39.400", "Al 1.005 1.008 40.881", "Ni 7.018 1.008 42.313", "Al 7.017 7.020 43.777", "Ni 5.014 7.015 45.252", "Al 7.019 7.017 46.696", "Ni 5.014 7.016 48.143", "Al 7.019 7.017 49.605", "Ni 5.015 7.017 51.077", "Al 7.018 7.017 52.529", "Al 5.015 5.011 43.776", "Ni 3.012 5.015 45.251", "Al 5.016 5.013 46.696", "Ni 3.012 5.014 48.144", "Al 5.014 5.015 49.606", "Ni 3.011 5.014 51.077", "Al 5.015 5.014 52.529", "Al 7.018 3.013 43.776", "Ni 5.014 3.009 45.251", "Al 7.019 3.012 46.696", "Ni 5.015 3.010 48.144", "Al 7.019 3.009 49.606", "Ni 5.015 3.010 51.077", "Al 7.018 3.010 52.529", "Al 5.015 1.004 43.778", "Ni 3.012 1.009 45.252", "Al 5.015 1.007 46.696", "Ni 3.012 1.008 48.143", "Al 5.014 1.007 49.605", "Ni 3.011 1.007 51.077", "Al 5.015 1.007 52.529", "Al 3.011 7.020 43.778", "Ni 1.008 7.015 45.252", "Al 3.011 7.018 46.697", "Ni 1.007 7.016 48.143", "Al 3.012 7.017 49.605", "Ni 1.008 7.017 51.077", "Al 3.011 7.017 52.529", "Al 1.009 5.011 43.776", "Ni 7.018 5.014 45.247", "Al 1.007 5.012 46.696", "Ni 7.019 5.014 48.145", "Al 1.007 5.015 49.606", "Ni 7.018 5.014 51.077", "Al 1.008 5.014 52.529", "Al 3.011 3.013 43.776", "Ni 1.008 3.010 45.247", "Al 3.011 3.011 46.696", "Ni 1.007 3.010 48.146", "Al 3.012 3.009 49.606", "Ni 1.008 3.010 51.077", "Al 3.011 3.010 52.529", "Al 1.009 1.005 43.777", "Ni 7.019 1.008 45.251", "Al 1.008 1.008 46.696", "Ni 7.019 1.008 48.143", "Al 1.007 1.007 49.605", "Ni 7.018 1.007 51.077", "Al 1.008 1.007 52.529"]}, "run_times": ["r²SCAN relaxation in our DFT code, 6 runs (178 atoms): 450 to 673 s each on 16 vCPUs (AMD EPYC).", "search of the dopant's sites with the learned potential PET-MAD (178 atoms): 104 s on 16 vCPUs (Intel Xeon).", "r²SCAN single point in our DFT code, 12 runs (178 to 356 atoms): 324 to 627 s each on 32 vCPUs (AMD EPYC).", "HSE06 single point in our DFT code, 4 runs (178 atoms): 275 to 299 s each on 32 vCPUs (AMD EPYC, Intel Xeon).", "r²SCAN single point in our DFT code, 8 runs (178 atoms): 139 to 196 s each on 16 vCPUs (AMD EPYC).", "run in our DFT code that needed a larger machine, 4 runs (178 atoms): 959 to 1,141 s each on 32 vCPUs (AMD EPYC).", "HSE06 single point in our DFT code, 4 runs (178 atoms): 1,043 to 1,270 s each on 60 vCPUs (Intel Xeon).", "r²SCAN relaxation in our DFT code, 3 runs (356 atoms): 514 to 667 s each on 32 vCPUs (AMD EPYC).", "r²SCAN band edges of a bulk crystal in our DFT code, 2 runs (2 atoms): 5 to 7 s each on 16 vCPUs (AMD EPYC).", "HSE06 band edges of a bulk crystal in our DFT code (2 atoms): 8 s on 16 vCPUs (AMD EPYC)."]}